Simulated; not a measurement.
{"formula": "VTe2", "space_group": "P6_3/mmc", "property": "band gap", "method": {"name": "HSE06, without phonons or spin–orbit coupling", "program": "dft", "known_error": "In our tests HSE06 left no gap in two magnets that are measured to have one of about 1 eV or more."}, "notes": ["The calculation keeps the crystal's symmetry, so it could miss a gap that needs orbitals or charges to order, or atoms to pair.", "The remaining notes are on the crystal's structure and ground state.", "r²SCAN+rVV10 can give a metal moments that are too large, or that the real one lacks, and can choose the wrong order.", "r²SCAN's large moments on V made several metals' volumes over 5% too large in our tests."], "caution": "Some of these results are doubtful; see the notes after them.", "values": {"band_gap_eV": 0.0}, "structure": {"cell": {"a": 3.695, "c": 26.06}, "sites": [["V", "2a", 0, 0, 0], ["V", "2b", 0, 0, 0.25], ["Te", "4f", "1/3", "2/3", 0.0641], ["Te", "4f", "1/3", "2/3", 0.6853]], "relaxed_in": "r²SCAN+rVV10", "starting_structure": "a guess, made by putting other elements into a known structure and scaling its cell"}, "ground_state": {"method": "r²SCAN+rVV10", "program": "dft", "energy_above_hull_meV_per_atom": 123, "band_gap_eV": 0.0, "band_gap_with_spin_orbit_eV": 0.0, "magnetic_order": "ferrimagnetic", "kind_of_order_is_decided_in_this_method": false}, "notes_on_the_results": {"notes": ["Neither spin has a gap at the Fermi level in HSE06.", "HSE06's state is the lower of two that were found with the d or f orbitals filled differently, by 2 meV per atom.", "The remaining notes are on the crystal's structure and ground state.", "The crystal lies 123 meV per atom above another structure of this formula, one built by analogy with a form of MnTe₂, in space group Pa-3.", "Another structure of this formula, one from the Materials Project in space group P-3m1, lies 20 meV per atom below the crystal."]}, "run_times": {"this_property": ["HSE06 single point with band energies (12 atoms, 64 k-points, bands at 5 k-points, spin-polarised): 9.3 min on 16 vCPUs (Intel Xeon).", "HSE06 single point with band energies (12 atoms, 64 k-points, bands at 5 k-points, spin-polarised): 12 min on 32 vCPUs (AMD EPYC).", "PBEsol+U single point, 2 runs (12 atoms, 16 k-points, spin-polarised): 7 s to 2.3 min each on 4 vCPUs (AMD EPYC).", "PBEsol+U search for the lowest filling of the orbitals (12 atoms, 16 k-points, spin-polarised, light settings): 3.5 min on 4 vCPUs (AMD EPYC).", "PBEsol+U single point, 4 runs (12 atoms, 16 k-points, spin-polarised): 7 to 39 s each on 4 vCPUs (AMD EPYC), summing to 93 s.", "Together these used 9.2 vCPU-hours."]}}